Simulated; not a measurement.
{"formula": "FeGe2O4", "space_group": "Imma", "property": "lattice thermal conductivity", "of": {"temperature_K": 300}, "method": {"name": "harmonic phonons by finite displacements in r²SCAN+U", "program": "Our DFT code for the forces and phonopy 4.13 for the interpolation, with our own scripts for the force constants and sums", "known_error": "In our tests of r²SCAN, 11 of 136 crystals with a measured structure had an imaginary mode, and in 7 crystals whose lowest mode was at 20i to 73i cm⁻¹, VASP's lay within 9 cm⁻¹ of it."}, "notes": ["Wavevectors q are in the reciprocal axes of the conventional cell.", "The remaining notes are on the crystal's structure and ground state.", "In our tests on oxides, the gap in r²SCAN with a U missed measured ones by 0.5 eV on average, and was about as often too wide as too narrow.", "r²SCAN+U can choose the wrong magnetic order, or give one to a crystal that really has none.", "With a U, an order of the d orbitals can distort a crystal far more than it really does."], "caution": "Some of these results are doubtful; see the notes after them.", "structure": {"cell": {"a": 5.988, "b": 5.997, "c": 9.229}, "sites": [["Fe", "4e", 0, 0.25, 0.6431], ["Ge", "4a", 0, 0, 0], ["Ge", "4c", 0.25, 0.25, 0.25], ["O", "8h", 0, 0.0131, 0.7996], ["O", "8i", 0.2192, 0.25, 0.0003]], "relaxed_in": "r²SCAN+U (U = 2.5 eV on Fe)", "starting_structure": "a calculated one from the Open Quantum Materials Database"}, "values": {"conductivity_W_per_m_K": null}, "ground_state": {"method": "r²SCAN+U", "program": "our DFT code", "energy_above_hull_meV_per_atom": 397, "magnetic_order": "antiferromagnetic"}, "notes_on_the_results": {"notes": ["No conductivity was calculated, since the Boltzmann equation needs every phonon to be real.", "There are imaginary modes at 5 of the 5 wavevectors that were calculated. The lowest calculated mode is 244i cm⁻¹ at q = (0, 1/2, 1/2). It has 80% of its kinetic energy on O and 20% on Ge. O moves furthest. So the crystal would distort at 0 K, unless zero-point motion prevents it. Heat can make such a structure stable, which harmonic phonons can't show.", "Its d or f orbitals are ordered, and how its modes split depends on which of their states the search found.", "The remaining notes are on the crystal's structure and ground state.", "The crystal's relaxation began in space group I4_1/amd with 14 atoms in the primitive cell, and didn't keep that symmetry.", "Against the structure on which the magnetic orders were first compared, the lowest one's relaxation shifts atoms by up to 0.26 Å."]}, "run_times": {"this_property": ["Our DFT code, r²SCAN+U single point, 65 runs (spin-polarised): from 56 s (28 atoms, 192 k-points) to 9.7 min (56 atoms, 96 k-points) on 16 vCPUs, summing to 5.8 h.", "Our DFT code, PBEsol+U single point, 3 runs (spin-polarised): from 32 s (14 atoms, 245 k-points) to 37 s (28 atoms, 36 k-points) on 4 vCPUs (AMD EPYC), summing to 1.8 min.", "Our DFT code, PBEsol+U single point, 2 runs (28 atoms, spin-polarised): 24 s (120 k-points) and 30 s (128 k-points) on 16 vCPUs (AMD EPYC).", "Our DFT code, PBEsol+U search for the lowest filling of the orbitals (28 atoms, 8 k-points, spin-polarised, light settings): 4.8 min on 4 vCPUs (AMD EPYC).", "Our DFT code, PBEsol+U relaxation (28 atoms, 72 k-points, spin-polarised, 8 steps): 44 s on 16 vCPUs (AMD EPYC).", "Our DFT code, PBEsol+U single point with band energies, 3 runs (14 atoms, 245 k-points, spin-polarised): from 9 s (bands at 33 k-points) to 21 s (bands at 154 k-points) on 16 vCPUs (AMD EPYC), summing to 45 s.", "Our DFT code, PBEsol+U DFPT permittivity and Born charges with their ground state (14 atoms, 128 k-points, further k-points of its own for the field's response, spin-polarised): 89 s on 16 vCPUs (AMD EPYC).", "phonopy, phonon spectrum and thermal properties from given force constants (14 atoms): 21 s on 4 vCPUs (Intel Xeon).", "phonopy, phonon density of states from given force constants (14 atoms): 11 s on 4 vCPUs (Intel Xeon).", "Together these used 94 vCPU-hours."]}}